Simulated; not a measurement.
{"formula": "AsTeSe3", "space_group": "P2_1/m", "property": "one free layer's structure and bands, and the energy to peel it off the crystal", "method": {"name": "r²SCAN+rVV10", "program": "dft", "known_error": "In our tests its exfoliation energies lay within the wide scatter of measurements for three crystals and 35% under the one measurement for a fourth, and of gapless layers only graphene has been compared, whose work function it put 0.3 eV too low."}, "notes": ["Energies are for each Å² that the layer has in the crystal.", "The layer is polar, so its work functions are for its lower face and then its upper one, by the heights in its structure.", "The layer's values leave out spin–orbit coupling.", "The layer was relaxed with about 14 Å of vacuum between its images, keeping its symmetry, and wasn't tested for distortions or unstable vibrations. Its cell is converged to about 0.3% by its stress, with any steps made between relaxations in fixed cells.", "The space group and the ground state are the bulk crystal's, as are the sizes of the errors in the later notes, though their warnings about the method hold for the layer too."], "caution": "Some of these results are doubtful; see the notes after them.", "values": {"exfoliation_energy_meV_per_Å2": null, "exfoliation_energy_without_relaxing_the_layer_meV_per_Å2": 39.6, "layer_band_gap_eV": null, "layer_spacing_in_the_crystal_Å": 4.68, "shortest_contact_between_layers_Å": 3.05}, "structure": {"free_layer": {"layer_group_in_its_standard_setting": "pm11", "cell": {"a": 3.557, "b": 7.511, "gamma": 90.0}, "columns": ["element", "x", "y", "height_Å"], "atoms": [["As", 0.0, 0.1867, 0.064], ["Te", 0.5, 0.694, 0.261], ["Se", 0.0, 0.7901, -1.506], ["Se", 0.5, 0.2564, -1.498], ["Se", 0.0, 0.4514, 1.506]], "relaxed_in": "r²SCAN+rVV10"}, "bulk_crystal": {"cell": {"a": 7.44, "b": 3.771, "c": 9.359, "beta": 90.07}, "sites": [["As", "2e", 0.0548, 0.25, 0.1927], ["Te", "2e", 0.4418, 0.25, 0.8095], ["Se", "2e", 0.0387, 0.25, 0.648], ["Se", "2e", 0.3959, 0.25, 0.3438], ["Se", "2e", 0.7775, 0.25, 0.0265]], "relaxed_in": "r²SCAN+rVV10", "starting_structure": "a calculated one from the Alexandria database"}}, "ground_state": {"method": "r²SCAN+rVV10", "program": "dft", "energy_above_hull_meV_per_atom": 87, "magnetic_order": "none"}, "notes_on_the_results": {"notes": ["As the free layer relaxes it breaks or forms bonds (As–Se goes from 2.90 to 3.37 Å), so it's no longer the crystal's layer. So the relaxed layer's figures are unreliable, and none is given as a value. Its structure is given as its runs left it.", "The shortest contact between the crystal's layers is As–Se, which may be partly a chemical bond, unlike those in the van der Waals crystals of our tests."]}, "run_times": {"this_property": ["r²SCAN+rVV10 single point, 15 runs (10 atoms, 840 k-points): 12 to 46 s each on 16 vCPUs, summing to 7.8 min.", "r²SCAN+rVV10 single point, 2 runs (5 atoms, cell with vacuum): 27 s (120 k-points) and 32 s (128 k-points) on 4 vCPUs (AMD EPYC).", "r²SCAN+rVV10 relaxation in a fixed cell, 8 runs (5 atoms, 120 k-points, cell with vacuum): from 12 s (6 steps) to 44 s (7 steps) on 16 vCPUs, summing to 3.0 min.", "r²SCAN+rVV10 single point with band energies (5 atoms, 128 k-points, bands at 148 k-points, cell with vacuum): 21 s on 16 vCPUs (AMD EPYC).", "Together these used 3.0 vCPU-hours."]}}